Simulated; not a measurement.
{"formula": "Y3SbS", "space_group": "Cmcm", "property": "relaxed structure and formation energy", "method": {"name": "r²SCAN+rVV10", "program": "dft"}, "notes": ["A learned potential took the relaxation's first steps, and DFT finished it. No distortion of lower symmetry was looked for, except any that an order of spins or orbitals brings, so the crystal may be unstable against one.", "The values with spin–orbit coupling rest on a further run, with no atom moved and the spins started along c. All the others leave it out.", "The hull is built from a list of measured and predicted phases of these elements, in the same method. Most of those were relaxed by a learned potential and then loosely by DFT, which in a few left the potential's cell as it was.", "In our tests the cohesive energies of 22 transition metals missed by 0.4 eV per atom on average, and a compound carries its elements' errors in proportion.", "The states at the Fermi level are averaged over about 0.1 eV.", "A label such as Y1 counts that element's sites, in the structure's order.", "The formation energy is relative to hcp Y (ferromagnetic in r²SCAN+rVV10, unlike the real metal; the moments lower that metal by about 40 meV per Y atom), rhombohedral Sb and orthorhombic S₈."], "caution": "Some of these results are doubtful; see the notes after them.", "structure": {"cell": {"a": 4.118, "b": 12.507, "c": 9.932}, "sites": [["Y", "4c", 0, 0.0687, 0.25], ["Y", "8f", 0, 0.3626, 0.0533], ["Sb", "4c", 0, 0.7519, 0.25], ["S", "4a", 0, 0, 0]], "relaxed_in": "r²SCAN+rVV10", "before_relaxation": {"source": "a guess, made by putting other elements into another crystal's structure, and relaxing or resizing it with learned potentials", "space_group": "Cmcm", "cell": {"a": 4.076, "b": 12.837, "c": 9.986}, "sites": [["Y", "4c", 0, 0.0645, 0.25], ["Y", "8f", 0, 0.3629, 0.0598], ["Sb", "4c", 0, 0.7459, 0.25], ["S", "4a", 0, 0, 0]]}}, "values": {"formation_energy_eV_per_atom": -1.53, "energy_above_hull_meV_per_atom": 0, "cohesive_energy_eV_per_atom": 5.31, "band_gap_eV": 0.0, "states_at_fermi_level_per_eV_per_atom": 0.52, "unenhanced_sommerfeld_coefficient_mJ_per_K2_per_mol_of_atoms": 1.22, "density_g_per_cm3": 5.46, "volume_Å3_per_atom": 25.58, "magnetic_order": "ferromagnetic", "kind_of_order_is_decided_in_this_method": false, "net_moment_μB_per_formula_unit": 0.48, "formation_energy_with_spin_orbit_eV_per_atom": -1.53, "band_gap_with_spin_orbit_eV": 0.0, "states_at_fermi_level_with_spin_orbit_per_eV_per_atom": 0.52, "dimensions_of_bonding": 3, "is_polar": false, "nearest_neighbours_Å": {"Y–S": 2.63, "Y–Sb": 3.08}, "neighbours": {"Y1": "2 S at 2.63 Å (142° apart) and 2 Sb at 3.08 Å [YS₂Sb₂, with angles of 84, 104 and 142°]", "Y2": "2 S at 2.73 Å (98° apart), 3 Sb (2 at 3.16 and 1 at 3.33 Å) and 7 Y at 3.60 to 3.83 Å", "Sb": "8 Y (2 at 3.08, 4 at 3.16 and 2 at 3.33 Å) [1 more Y at 3.96 Å]", "S": "6 Y (2 at 2.63 and 4 at 2.73 Å) [SY₆ octahedron, angles 82 to 98°]"}, "lowest_mixture_of_other_formulas": [{"formula": "Y5Sb3", "space_group": "P6_3/mcm", "share_of_atoms": 0.533, "formation_energy_eV_per_atom": -1.117, "structure_is_from": "the Materials Project"}, {"formula": "Y6S5", "space_group": "C2/m", "share_of_atoms": 0.44, "formation_energy_eV_per_atom": -2.107, "structure_is_from": "Alexandria"}, {"formula": "Y", "share_of_atoms": 0.027}], "energy_above_that_mixture_meV_per_atom": -7}, "notes_on_the_results": {"notes": ["Learned potentials relaxed some other structures of this formula and put them higher, and DFT didn't calculate them, so one may still be lower. The nearest is in space group Pnma, and is estimated to lie about 25 meV per atom higher.", "The relaxed crystal is itself among the listed phases, one built by analogy with a form of Y₃CSb.", "The magnetic order is undecided, since the lowest states are too close to rank with confidence. DFT often gives a metal weak moments that the real one lacks, so this one's may not be real."], "on_the_method": {"known_error": "On compounds with a large volume per atom in our tests, it missed measured formation enthalpies by 0.06 eV per atom and volumes by 1.7% on average. Its competing phases and elements may have used any of our builds. Put on one zero, their energies agreed within 0.13 meV per atom in nine of ten, but about one magnetic run in fifty ended in another state."}}, "run_times": {"relaxation_and_ground_state": ["The learned potential PET-MAD, first guess at the structure, which DFT may not use (10 atoms): 13 s on 4 vCPUs (AMD EPYC).", "r²SCAN+rVV10 single point, 2 runs (10 atoms): 9 s (144 k-points, light settings) and 16 s (48 k-points, spin-polarised) on 4 vCPUs (AMD EPYC).", "r²SCAN+rVV10 single point, 9 runs: from 9 s (10 atoms, 400 k-points) to 32 s (20 atoms, 72 k-points, spin-polarised, light settings) on 16 vCPUs (AMD EPYC), summing to 2.4 min.", "r²SCAN+rVV10 relaxation, 3 runs (10 atoms, 162 k-points): from 9 s (4 steps) to 44 s (spin-polarised, 7 steps) on 16 vCPUs (AMD EPYC), summing to 90 s.", "r²SCAN+rVV10 single point with band energies (10 atoms, 400 k-points, bands at 160 k-points, spin-polarised): 34 s on 16 vCPUs (AMD EPYC).", "r²SCAN+rVV10 single point with density of states (10 atoms, 96 k-points, 768-point k-mesh for the density of states, spin-polarised): 26 s on 16 vCPUs (AMD EPYC).", "r²SCAN+rVV10+SOC single point with density of states (10 atoms, 96 k-points, 768-point k-mesh for the density of states): 55 s on 16 vCPUs (AMD EPYC).", "Together these used 96 vCPU-minutes."]}}